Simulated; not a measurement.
{"formula": "Ca3Pt7Au2", "space_group": "R-3m", "property": "electric field gradients and quadrupole couplings", "method": {"name": "r²SCAN", "program": "dft", "known_error": "These runs use's own PAW data, which differ from the ground state's."}, "notes": ["The gradients are for atoms at rest. Vzz is the tensor's principal value of largest size. A coupling is the size of eQVzz/h, for the isotope's tabulated quadrupole moment Q (Stone, IAEA, INDC(NDS)-0833, 2021). A site's number counts its element's sites in the structure's order.", "Spin–orbit coupling is left out, which can move the gradients at and beside Pt and Au. In our tests it moved some heavy elements' by next to nothing, and Bi's in Bi₂Se₃ by over half."], "structure": {"cell": {"a": 5.41, "c": 26.742}, "sites": [["Ca", "3a", 0, 0, 0], ["Ca", "6c", 0, 0, 0.1414], ["Pt", "3b", 0, 0, 0.5], ["Pt", "18h", 0.1649, 0.8351, 0.247], ["Au", "6c", 0, 0, 0.3331]], "relaxed_in": "r²SCAN", "starting_structure": "a calculated one from the Alexandria database"}, "values": {"sites": {"Ca1": {"Vzz_1e21_V_per_m2": 2.56, "asymmetry": 0.0, "isotope": "43Ca", "quadrupole_coupling_size_MHz": 2.52, "highest_NQR_line_MHz": 0.54}, "Ca2": {"Vzz_1e21_V_per_m2": 0.18, "asymmetry": 0.0, "isotope": "43Ca", "quadrupole_coupling_size_MHz": 0.175, "highest_NQR_line_MHz": 0.037}, "Pt1": {"Vzz_1e21_V_per_m2": -22.7, "asymmetry": 0.0}, "Pt2": {"Vzz_1e21_V_per_m2": -22.4, "asymmetry": 0.67}, "Au": {"Vzz_1e21_V_per_m2": -27.0, "asymmetry": 0.0, "Vzz_axis": "along c", "isotope": "197Au", "quadrupole_coupling_size_MHz": 357, "highest_NQR_line_MHz": 178}}}, "ground_state": {"method": "r²SCAN", "program": "dft", "energy_above_hull_meV_per_atom": 0, "magnetic_order": "none"}, "notes_on_the_results": {"notes": ["By Löwdin's projections in the DFT code, Au's d orbitals hold 9.69 electrons, and dxy + dx²−y² − (dxz + dyz)/2 − dz² is +0.06, with z along the axis of Vzz. These counts move charge from anions to cations, so they compare only between sites with like neighbours, and to about 0.03 electron. A positive imbalance makes Vzz more positive, but uneven p orbitals, which aren't counted, often outweigh it.", "The gradient at Pt1 and Pt2 is what is left of large parts that cancel.", "The gradient at Au is less sure than the known error says. Those of linear gold(I) were 11 to 38% too small, and those of square-planar gold(III) up to 1.9 mm/s off, most of all where the measured one is near zero.", "At Ca1, Ca2, Pt1 and Pt2, a coarser mesh of k-points may change the gradient by up to a quarter, or by 0.04 × 10²¹ V/m² where it is small.", "We haven't compared a gradient at Pt1 and Pt2 with measurement, so the known error doesn't cover it."]}, "run_times": {"this_property": ["r²SCAN single point with electric field gradients (12 atoms, 864 k-points): 3.3 min on 4 vCPUs (Intel Xeon).", "r²SCAN single point with electric field gradients on a coarser k-mesh as a check (12 atoms, 500 k-points): 75 s on 4 vCPUs (Intel Xeon).", "r²SCAN single point (12 atoms, 500 k-points): 42 s on 4 vCPUs (AMD EPYC).", "Together these used 21 vCPU-minutes."]}}